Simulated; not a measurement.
{"formula": "Zr5CdPb3", "space_group": "P6_3/mcm", "property": "electric field gradients and quadrupole couplings", "method": {"name": "r²SCAN", "program": "dft", "known_error": "In our tests on 74 crystals, 83 quadrupole couplings of various elements lay typically 10% from the measured ones, and within 25% four times in five, though small ones can be far off."}, "notes": ["Spin–orbit coupling is left out, which can move the gradients at and beside Pb. In our tests it moved some heavy elements' by next to nothing, and Bi's in Bi₂Se₃ by over half."], "caution": "Some of these results are doubtful; see the notes after them.", "structure": {"cell": {"a": 8.876, "c": 5.995}, "sites": [["Zr", "4d", "1/3", "2/3", 0], ["Zr", "6g", 0.2808, 0, 0.25], ["Cd", "2b", 0, 0, 0], ["Pb", "6g", 0.6208, 0, 0.25]], "relaxed_in": "r²SCAN", "starting_structure": "a calculated one from the Materials Project"}, "values": {"sites": null}, "ground_state": {"method": "r²SCAN", "program": "dft", "energy_above_hull_meV_per_atom": 0, "magnetic_order": "none"}, "notes_on_the_results": {"notes": ["The gradients are for atoms at rest. Vzz is the tensor's principal value of largest size, in 10²¹ V/m², and η its asymmetry. C_Q is the size of eQVzz/h, for ⁹¹Zr, which has spin 5/2 and Q = −176 mb (Stone, IAEA, INDC(NDS)-0833, 2021). A site's number counts its element's sites in the structure's order. None is given as a value, since a gradient at Zr didn't settle.", "The gradient at Zr1 didn't settle, since its Vzz of about +0.51 changes by 0.21 on a coarser mesh of k-points.", "At Zr2, Vzz = −1.43 at right angles to c and η = 0.27, so ⁹¹Zr has C_Q = 6.10 MHz and its highest NQR line at 1.80 MHz.", "Vzz at other sites: Cd −2.33, Pb −11.5 (with η = 0.84, so of unsure sign). Vzz at Cd is unsure, since it changes much with the k-points.", "At another element's site that isn't called unsure, a coarser mesh of k-points may change the gradient by up to a quarter, or by 0.04 × 10²¹ V/m² where it is small."]}, "run_times": {"this_property": ["r²SCAN single point with electric field gradients, 2 runs (18 atoms): 15 s (324 k-points) and 18 s (539 k-points) on 16 vCPUs (AMD EPYC)."]}}